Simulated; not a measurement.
{"formula": "Ca2Ag2Al", "space_group": "C2/m", "property": "relaxed structure and formation energy", "method": {"name": "r²SCAN", "program": "dft", "known_error": "On alloys and other crystals with few anions or none in our tests, it missed measured formation enthalpies by 0.05 eV per atom and volumes by 1.5% on average. Its competing phases and elements may have used any of our builds. Put on one zero, their energies agreed within 0.13 meV per atom in nine of ten, but about one magnetic run in fifty ended in another state."}, "notes": ["A learned potential took the relaxation's first steps, and DFT finished it. No distortion of lower symmetry was looked for, except any that an order of spins or orbitals brings, so the crystal may be unstable against one.", "The hull is built from a list of measured and predicted phases of these elements, in the same method. Most of those were relaxed by a learned potential and then loosely by DFT, which in a few left the potential's cell as it was.", "In our tests the cohesive energies of 22 transition metals missed by 0.4 eV per atom on average, and a compound carries its elements' errors in proportion.", "The states at the Fermi level are averaged over about 0.1 eV.", "A label such as Ca1 counts that element's sites, in the structure's order.", "The formation energy is relative to fcc Ca, fcc Ag and fcc Al."], "structure": {"cell": {"a": 11.171, "b": 4.541, "c": 10.946, "beta": 117.82}, "sites": [["Ca", "4i", -0.0029, 0, 0.168], ["Ca", "4i", 0.1918, 0, 0.6117], ["Ag", "4i", 0.3546, 0, 0.9357], ["Ag", "4i", 0.4934, 0, 0.6241], ["Al", "4i", 0.2765, 0, 0.1349]], "relaxed_in": "r²SCAN", "before_relaxation": {"source": "a calculated one from the Alexandria database", "space_group": "C2/m", "cell": {"a": 11.491, "b": 4.426, "c": 11.073, "beta": 117.69}, "sites": [["Ca", "4i", 0.0011, 0, 0.1692], ["Ca", "4i", 0.1894, 0, 0.6101], ["Ag", "4i", 0.3568, 0, 0.9353], ["Ag", "4i", 0.4892, 0, 0.6235], ["Al", "4i", 0.2808, 0, 0.136]]}}, "values": {"formation_energy_eV_per_atom": -0.297, "energy_above_hull_meV_per_atom": 39, "cohesive_energy_eV_per_atom": 3.0, "band_gap_eV": 0.0, "states_at_fermi_level_per_eV_per_atom": 0.62, "unenhanced_sommerfeld_coefficient_mJ_per_K2_per_mol_of_atoms": 1.46, "density_g_per_cm3": 4.37, "volume_Å3_per_atom": 24.56, "magnetic_order": "none", "dimensions_of_bonding": 3, "is_polar": false, "nearest_neighbours_Å": {"Ag–Al": 2.62, "Ca–Ag": 3.14}, "neighbours": {"Ca1": "7 Ag at 3.18 to 3.54 Å, 4 Al (2 at 3.25 and 2 at 3.30 Å) and 4 Ca (1 at 3.71, 1 at 3.88 and 2 at 3.90 Å)", "Ca2": "6 Ag at 3.14 to 3.33 Å, 2 Al at 3.47 Å and 6 Ca at 3.82 to 3.98 Å", "Ag1": "3 Al (2 at 2.62 and 1 at 2.70 Å), 1 Ag at 2.88 Å and 6 Ca at 3.14 to 3.54 Å", "Ag2": "1 Al at 2.69 Å, 1 Ag at 2.79 Å (Al–Ag–Ag 120°) and 7 Ca at 3.18 to 3.33 Å", "Al": "4 Ag (2 at 2.62, 1 at 2.69 and 1 at 2.70 Å) and 6 Ca (2 at 3.25, 2 at 3.30 and 2 at 3.47 Å)"}, "shortest_distances_of_other_pairs_Å": {"Al–Al": 3.55}, "lowest_mixture_of_other_formulas": [{"formula": "CaAg", "space_group": "Cmcm", "share_of_atoms": 0.4, "formation_energy_eV_per_atom": -0.306, "structure_is_from": "the Materials Project"}, {"formula": "Ca2AgAl3", "space_group": "P6_3/mmc", "share_of_atoms": 0.3, "formation_energy_eV_per_atom": -0.367, "structure_is_from": "Alexandria"}, {"formula": "Ca2Ag3Al", "space_group": "P6_3/mmc", "share_of_atoms": 0.3, "formation_energy_eV_per_atom": -0.317, "structure_is_from": "Alexandria"}], "energy_above_that_mixture_meV_per_atom": 31}, "notes_on_the_results": {"notes": ["The crystal lies 39 meV per atom above another structure of this formula, one from Alexandria in space group Immm. That structure has a formation energy of −0.336 eV per atom and 24.0 Å³ per atom, and is listed with 5 atoms in its primitive cell. On its own mesh of k-points, that structure's gap is zero in r²SCAN.", "No lower state came from starting with parallel or opposed spins."]}, "run_times": {"relaxation_and_ground_state": ["The learned potential PET-MAD, first guess at the structure, which DFT may not use (10 atoms): 12 s on 4 vCPUs (Intel Xeon).", "r²SCAN single point, 3 runs (10 atoms): from 12 s (128 k-points, light settings) to 24 s (50 k-points, spin-polarised) on 4 vCPUs (AMD EPYC), summing to 49 s.", "r²SCAN single point, 9 runs: from 7 s (10 atoms, 128 k-points, spin-polarised, light settings) to 44 s (20 atoms, 64 k-points, spin-polarised, light settings) on 16 vCPUs, summing to 2.6 min.", "r²SCAN relaxation, 2 runs (10 atoms): 15 s (196 k-points, 6 steps) and 16 s (450 k-points, 4 steps) on 16 vCPUs (AMD EPYC).", "r²SCAN single point with band energies (10 atoms, 240 k-points, bands at 278 k-points): 13 s on 16 vCPUs (AMD EPYC).", "Together these used 57 vCPU-minutes."]}}